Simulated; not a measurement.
{"formula": "Y3ScZn2", "space_group": "P4/mmm", "property": "relaxed structure and formation energy", "method": {"name": "r²SCAN", "program": "dft", "known_error": "On alloys and other crystals with few anions or none in our tests, it missed measured formation enthalpies by 0.05 eV per atom and volumes by 1.5% on average. Its competing phases and elements may have used any of our builds. Put on one zero, their energies agreed within 0.13 meV per atom in nine of ten, but about one magnetic run in fifty ended in another state."}, "notes": ["A learned potential took the relaxation's first steps, and DFT finished it. No distortion of lower symmetry was looked for, except any that an order of spins or orbitals brings, so the crystal may be unstable against one.", "The hull is built from a list of measured and predicted phases of these elements, in the same method. Most of those were relaxed by a learned potential and then loosely by DFT, which in a few left the potential's cell as it was.", "In our tests the cohesive energies of 22 transition metals missed by 0.4 eV per atom on average, and a compound carries its elements' errors in proportion.", "The states at the Fermi level are averaged over about 0.1 eV.", "A label such as Y1 counts that element's sites, in the structure's order.", "The formation energy is relative to hcp Y (ferromagnetic in r²SCAN, unlike the real metal; the moments lower that metal by about 40 meV per Y atom), hcp Sc (ferromagnetic in r²SCAN, unlike the real metal; the moments lower that metal by about 40 meV per Sc atom) and hcp Zn.", "Our list of phases has no other structure of this formula, so none was compared.", "r²SCAN can give a metal moments that are too large, or that the real one lacks, and can choose the wrong order."], "values": {"formation_energy_eV_per_atom": -0.232, "energy_above_hull_meV_per_atom": 46, "cohesive_energy_eV_per_atom": 3.45, "band_gap_eV": 0.0, "states_at_fermi_level_per_eV_per_atom": 0.83, "unenhanced_sommerfeld_coefficient_mJ_per_K2_per_mol_of_atoms": 1.95, "density_g_per_cm3": 4.89, "volume_Å3_per_atom": 25.04, "magnetic_order": "ferromagnetic", "kind_of_order_is_decided_in_this_method": true, "net_moment_μB_per_formula_unit": 2.3, "dimensions_of_bonding": 3, "is_polar": false, "nearest_neighbours_Å": {"Y–Zn": 3.08, "Y–Sc": 3.46}, "neighbours": {"Y1": "8 Zn at 3.09 Å and 6 Y (4 at 3.55 and 2 at 3.57 Å)", "Y2": "4 Zn at 3.08 Å, 4 Sc at 3.46 Å and 5 Y (4 at 3.55 and 1 at 3.57 Å)", "Sc": "8 Y at 3.46 Å and 4 Sc at 3.55 Å [cuboctahedron]", "Zn": "8 Y (4 at 3.08 and 4 at 3.09 Å) [cube]"}, "shortest_distances_of_other_pairs_Å": {"Zn–Zn": 3.55}, "lowest_mixture_of_other_formulas": [{"formula": "Y2Zn", "space_group": "Pnma", "share_of_atoms": 0.75, "formation_energy_eV_per_atom": -0.273, "structure_is_from": "OQMD"}, {"formula": "Sc2Zn", "space_group": "Pnma", "share_of_atoms": 0.25, "formation_energy_eV_per_atom": -0.295, "structure_is_from": "OQMD"}], "energy_above_that_mixture_meV_per_atom": 46}, "structure": {"cell": {"a": 3.553, "c": 11.898}, "sites": [["Y", "1a", 0, 0, 0], ["Y", "2g", 0, 0, 0.2998], ["Sc", "1d", 0.5, 0.5, 0.5], ["Zn", "2h", 0.5, 0.5, 0.1507]], "relaxed_in": "r²SCAN", "before_relaxation": {"source": "a calculated one from the Alexandria database", "space_group": "P4/mmm", "cell": {"a": 3.56, "c": 11.794}, "sites": [["Y", "1a", 0, 0, 0], ["Y", "2g", 0, 0, 0.3017], ["Sc", "1d", 0.5, 0.5, 0.5], ["Zn", "2h", 0.5, 0.5, 0.1519]]}}, "run_times": {"relaxation_and_ground_state": ["The learned potential PET-MAD, first guess at the structure, which DFT may not use (6 atoms): 11 s on 4 vCPUs (AMD EPYC).", "r²SCAN single point, 11 runs: from 7 s (6 atoms, 196 k-points, light settings) to 47 s (12 atoms, 128 k-points, spin-polarised, light settings) on 4 vCPUs, summing to 4.4 min.", "r²SCAN single point, 4 runs (spin-polarised): from 22 s (24 atoms, 98 k-points, light settings) to 1.7 min (24 atoms, 196 k-points) on 16 vCPUs, summing to 3.4 min.", "r²SCAN relaxation, 3 runs (spin-polarised): from 12 s (6 atoms, 256 k-points, 5 steps) to 2.4 min (24 atoms, 196 k-points, 4 steps) on 16 vCPUs, summing to 3.0 min.", "r²SCAN single point, 2 runs (12 atoms, 100 k-points, spin-polarised, light settings): 31 to 34 s each on 4 vCPUs (Intel Xeon).", "r²SCAN single point with band energies (6 atoms, 784 k-points, bands at 156 k-points, spin-polarised): 15 s on 16 vCPUs (AMD EPYC).", "Together these used 2.2 vCPU-hours."]}}